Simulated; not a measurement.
{"fragment": "Al(dmap)I", "formula": "AlC5H12NOI", "abbreviations": {"dmap": "1-dimethylamino-2-propoxide, C5H12NO"}, "face": "NiAl(110)", "about": "Part of a network of reactions for the thermal atomic layer deposition of NiAl on itself. The slab was cut from the crystal at rev-vdW-DF2's lattice (a = 2.881 Å), and is 6.2 Å thick, with its lowest 50% of atoms held and Al and Ni outermost. In rev-vdW-DF2 it had the lowest surface energy of 8 endings of 5 low-index faces that aren't polar, each in its smallest cell, at chemical potentials midway between those of the film's equilibria with its two neighbouring solids. In rev-vdW-DF2's tests of this slab with Cl, CO and an adatom, a finer k-mesh than the energies' moved an energy of adsorption by up to 0.02 eV (1.2%), a wider cell (where the site was the same) by 0.01 eV (1.1%), and more held layers by 0.04 eV (2.9%), where the percentages are of those energies' mean size.", "method": "Plane-wave PAW DFT. rev-vdW-DF2 made the structures and vibrations, from starts that learned potentials proposed, and r²SCAN+rVV10, optB88-vdW and RPBE are single points on those structures. optB88-vdW is close kin to rev-vdW-DF2, so their agreement shows little, and RPBE has no dispersion, so it binds large fragments too weakly. A star marks what is adsorbed. Each fragment is alone in its cell on a clean face, where a film that grows is crowded and rough. Energies are electronic, with no zero-point energy unless they say so. The slab is Al32Ni32, with its lowest 32 atoms held, in a cell of 0.94 nm² by 25 Å, with a dipole correction. Its k-mesh is 2×2 shifted for structures and 3×3 for energies, which are extrapolated from a Gaussian smearing of 0.2 eV. Each energy had a search for lower electronic states. rev-vdW-DF2's also tested for a magnet, and the other methods have spin only where it found one. Free molecules and solids were relaxed in rev-vdW-DF2 too, in cells and meshes of their own, and each method has one cutoff for them and the slab. Atoms count as bonded within 1.22 times the sum of their covalent radii plus 0.1 Å, and hollows of different stacking aren't told apart. Wavenumbers are with the slab held still, so by the reduced mass the stretch of a bond to one of its atoms is too low, by up to about half where that atom is much the lighter.", "search": "The learned potential PET-MAD relaxed 112 starts, which were made by docking it at random sites. It then tried 96 changes to the lowest. Another learned potential relaxed 144 more starts. DFT relaxed 5 of the proposed structures.", "known_errors": ["Against 9 binding energies of H, O and small molecules on Ru, Rh and Ir, derived from measurements, the mean absolute error was 0.33 eV (29% of the mean size) in rev-vdW-DF2, 0.49 (43%) in r²SCAN+rVV10, 0.33 (29%) in optB88-vdW and 0.29 (25%) in RPBE. In rev-vdW-DF2, all of them were too strong. RPBE's error is mostly that of NH₃ and two alkanes, which it binds too weakly or not at all. In rev-vdW-DF2, 7 differences between them of over 0.2 eV (0.61 on average) were 25% off, and 100% had the right sign. So rev-vdW-DF2 missed our pass mark (0.2 eV and 25%, with differences under 50% off and 85% right in sign). Trends between faces are barely tested. No measured case had a halogen, a precursor or a large ligand, or was on Mo or a compound.", "In all 26 whole reactions that were checked against tabulated enthalpies (of metal halides, carbonyls and RuO₄), all four methods put the way from the gaseous precursor to the film too far uphill, by a mean 1.6 to 1.9 eV a molecule (47% to 57% of the mean size). Their spread doesn't show this error, and how it's shared among the steps is unknown.", "A random 75 early fragments were searched again, about three times as hard and from another seed. In rev-vdW-DF2 that found a state over 0.1 eV lower (3% of a mean formation energy) in 6 of them, by at most 0.8 eV. The larger ones among them had had about 50 to 65 starts on PET-MAD, where later ones have 112."], "first_starts_that_became_something_else_on_PET-MAD": {"Al(dmap)* + I*": 17}, "formation_energy_eV": {"reaction": "Al(solid) + 5 CH4(g) + H2O(g) + NH3(g) + HI(g) → Al(dmap)I* + 7 H2(g)", "rev-vdW-DF2": 0.03, "r²SCAN+rVV10": 0.27, "optB88-vdW": -0.33, "RPBE": 2.85, "range": "3.18 eV, 366% of their mean size (0.60 eV without RPBE)", "signs": "differ"}, "in_rev-vdW-DF2": {"bonded": "Al to 2 Al and 1 Ni; O to 1 Al", "bonds_to_the_slab_Å": {"Al1–Ni(s)": [2.31], "Al1–Al(s)": [2.86, 3.09], "O8–Al(s)": [1.95]}, "own_bonds_Å": {"C2–C6": 1.52, "Al1–O8": 1.84, "C6–O8": 1.44, "C6–C9": 1.53, "Al1–N12": 2.13, "C9–N12": 1.5, "N12–C13": 1.48, "N12–C17": 1.49, "Al1–I21": 2.64}, "bader_charge_e": 0.27, "bader_charges_e": {"Al1": 1.99, "C2": 0.02, "C6": 0.47, "O8": -1.43, "C9": 0.27, "N12": -1.11, "C13": 0.29, "C17": 0.26, "I21": -0.73}, "work_function_eV": {"clean": 4.89, "with_it": 3.34}, "d_band_centre_of_the_bonded_atoms_when_clean_eV": -1.53, "largest_move_of_a_slab_atom_Å": 0.2, "poses_and_their_eV_above_it_on_the_structures_mesh": [["Al to 2 Al and 1 Ni; O to 1 Al", 0.0], ["Al to 1 Al and 1 Ni; O to 1 Al", 0.12], ["Al to 2 Al and 2 Ni; O to 1 Al", 0.16]], "structure_Å": "Al1 0.00 0.00 2.06; C2 1.62 -3.29 3.70; H3 0.58 -3.46 4.01; H4 1.85 -4.00 2.89; H5 2.29 -3.50 4.55; C6 1.81 -1.87 3.21; H7 2.84 -1.75 2.84; O8 0.91 -1.60 2.11; C9 1.48 -0.83 4.29; H10 2.28 -0.79 5.05; H11 0.54 -1.11 4.78; N12 1.28 0.51 3.67; C13 0.72 1.46 4.66; H14 0.53 2.43 4.16; H15 1.44 1.62 5.49; H16 -0.23 1.08 5.06; C17 2.59 1.06 3.22; H18 3.07 0.36 2.52; H19 3.25 1.20 4.09; H20 2.43 2.02 2.71; I21 -2.24 -0.21 3.44; Al(s) -2.21 0.64 -0.01; Al(s) 1.21 -1.79 0.19; Ni(s) 0.28 0.64 -0.14"}, "run_times": ["a search for a fragment's poses with the learned potential PET-MAD (85 atoms): 842 s on 16 vCPUs (Intel Xeon).", "relaxations with a learned potential, and not DFT (85 atoms): 32 s on one shared H100.", "rev-vdW-DF2 relaxation of a slab, 6 runs (64 to 85 atoms): 23 to 224 s each on 16 vCPUs (AMD EPYC).", "rev-vdW-DF2 single point on a slab, with a search for lower electronic states, 3 runs (64 to 85 atoms): 12 to 166 s each on 16 vCPUs (AMD EPYC).", "r²SCAN+rVV10 single point on a slab, with a search for lower electronic states, 2 runs (64 to 85 atoms): 68 to 91 s each on 16 vCPUs (AMD EPYC).", "optB88-vdW single point on a slab, with a search for lower electronic states, 2 runs (64 to 85 atoms): 25 to 80 s each on 16 vCPUs (AMD EPYC, Intel Xeon).", "RPBE single point on a slab, with a search for lower electronic states, 2 runs (64 to 85 atoms): 17 to 25 s each on 16 vCPUs (AMD EPYC).", "rev-vdW-DF2 force constants of an adsorbate by finite differences in the DFT code, 4 runs (85 atoms): 256 to 460 s each on 16 vCPUs (AMD EPYC)."]}